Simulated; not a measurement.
{"formula": "Ta11O2", "space_group": "P1", "property": "Bader charges", "method": {"name": "r²SCAN, with Bader's analysis of the density", "program": "our DFT code", "known_error": "In our tests on over 100 crystals, our DFT code's and VASP's mean charges of an element differed by 0.01 e in the median, and by about 0.3 e at most, in perchlorates, where our DFT code's match a calculation with all the electrons."}, "notes": ["Sites are numbered by element in the order of the structure's list, and are given only where an element's atoms differ by 0.05 e or more.", "A Bader charge is not an oxidation state: in a salt it's usually smaller, and in an alloy it also counts how the atoms share the space.", "Our own script averages the atoms' charges, and gives any maximum of the density on a bond between two like atoms of a non-metal or metalloid to those atoms.", "Electrons between the atoms, as in an electride, count as an atom's unless the density has a maximum there.", "The values leave out spin–orbit coupling."], "values": {"mean_charges_e": {"Ta": 0.26, "O": -1.44}, "charges_of_unlike_sites_e": {"Ta1": 0.18, "Ta2": 0.36, "Ta3": 0.24, "Ta4": 0.08, "Ta5": 0.29, "Ta6": 0.46, "Ta7": 0.31, "Ta8": 0.21, "Ta9": 0.23, "Ta10": 0.19, "Ta11": 0.28, "Ta12": 0.2, "Ta13": 0.36, "Ta14": 0.12, "Ta15": 0.21, "Ta16": 0.3, "Ta17": 0.35, "Ta18": 0.28, "Ta19": 0.27, "Ta20": 0.22, "Ta21": 0.07, "Ta22": 0.53}, "mean_basin_volumes_Å3": {"Ta": 17.4, "O": 8.9}}, "structure": {"cell": {"a": 7.454, "b": 7.456, "c": 8.122, "alpha": 103.32, "beta": 96.37, "gamma": 104.42}, "sites": [["Ta", "1a", 0, 0, 0], ["Ta", "1a", 0.0102, 0.6906, 0.4306], ["Ta", "1a", 0.0634, 0.3783, 0.9027], ["Ta", "1a", 0.1325, 0.0422, 0.3565], ["Ta", "1a", 0.1794, 0.7255, 0.8094], ["Ta", "1a", 0.2206, 0.4056, 0.2717], ["Ta", "1a", 0.2714, 0.0871, 0.7253], ["Ta", "1a", 0.3056, 0.7669, 0.1774], ["Ta", "1a", 0.382, 0.4449, 0.6489], ["Ta", "1a", 0.4277, 0.1137, 0.0898], ["Ta", "1a", 0.4437, 0.8193, 0.5393], ["Ta", "1a", 0.4899, 0.4946, 0.9978], ["Ta", "1a", 0.5231, 0.2009, 0.4351], ["Ta", "1a", 0.5913, 0.855, 0.9011], ["Ta", "1a", 0.6058, 0.5629, 0.3479], ["Ta", "1a", 0.6734, 0.2181, 0.8084], ["Ta", "1a", 0.7222, 0.9117, 0.2676], ["Ta", "1a", 0.772, 0.5832, 0.7219], ["Ta", "1a", 0.8136, 0.2788, 0.1783], ["Ta", "1a", 0.8761, 0.9366, 0.6488], ["Ta", "1a", 0.8936, 0.6396, 0.0814], ["Ta", "1a", 0.9781, 0.2948, 0.5575], ["O", "1a", 0.191, 0.5616, 0.537], ["O", "1a", 0.2452, 0.248, 0.0006], ["O", "1a", 0.7016, 0.0712, 0.5404], ["O", "1a", 0.7966, 0.4261, 0.4479]], "relaxed_in": "r²SCAN", "starting_structure": "a calculated one from the Alexandria database"}, "ground_state": {"method": "r²SCAN", "program": "our DFT code", "energy_above_hull_meV_per_atom": 67, "magnetic_order": "none"}, "run_times": {"this_property": ["Our DFT code, r²SCAN single point with Bader charges (26 atoms, 240 k-points): 2.6 min on 16 vCPUs (AMD EPYC)."]}}